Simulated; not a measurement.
{"formula": "InAlSb2", "space_group": "R3m", "property": "point defect", "of": {"defect": "interstitial Sb"}, "method": {"name": "r²SCAN+rVV10 supercell at one k-point, searched from several starting structures in PBEsol, corrected for its size, and set against HSE06's band edges", "program": "VASP 6.6.1, with our DFT code for the band edges and the permittivity, and pydefect 0.10.1 for the correction", "known_error": "This sort of defect wasn't checked systematically, but donors' levels deeper than 0.1 eV were 0.4 eV from measured ones on average, and anion vacancies' 0.6 eV; formation energies were 0.5 eV off for Schottky and Frenkel pairs, nearly all in halides, and a like calculation of neutral oxygen vacancies was 0.8 eV off."}, "notes": ["Charges from +1 to −3 were calculated, in a supercell of 48 atoms whose images lie 11.9 Å apart. There, at one mean-value k-point, away from Γ, VASP relaxed 17 defect structures with PBEsol, and then, with r²SCAN+rVV10, the best at each charge that the defect held. A relaxation stops, often at its first step in the second functional, once it is predicted to gain under 4 meV more in the first or 8 meV in the second, and that gain is counted. One that runs out of steps may have up to 50 meV left. The size correction (after Kumagai and Oba) uses a static permittivity of 13.6 to 13.7 by axis.", "The remaining notes are on the crystal's structure and ground state.", "Without spin–orbit coupling, a narrow gap in r²SCAN+rVV10 of a compound of Sb, Te, Hg or Tl can be too wide as well as too narrow.", "With spin–orbit coupling a gap in r²SCAN+rVV10 is usually too narrow, so it needn't be nearer the real one than the gap without."], "caution": "Some of these results are doubtful; see the notes after them.", "structure": {"cell": {"a": 4.48, "c": 21.959}, "sites": [["In", "3a", 0, 0, 0], ["Al", "3a", 0, 0, 0.4989], ["Sb", "3a", 0, 0, 0.1285], ["Sb", "3a", 0, 0, 0.6199]], "relaxed_in": "r²SCAN+rVV10", "starting_structure": "a calculated one from the Alexandria database"}, "values": {"host_band_gap_eV": 1.16, "stable_charges": [1, 0, -1], "transition_levels": [{"charges": "+1/0", "above_valence_band_eV": 0.33, "below_conduction_band_eV": 0.83}, {"charges": "0/-1", "above_valence_band_eV": 0.56, "below_conduction_band_eV": 0.6}], "formation_energy_with_fermi_level_at_valence_band_top_eV": {"+1": 2.5, "0": 2.82, "-1": 3.39, "-2": 5.24}, "formation_energy_with_fermi_level_in_mid_gap_eV": 2.81, "growth_for_these_energies": {"favours_the_defect": "most", "chemical_potentials_from_elements_at_0_K_eV": {"Sb": 0.0}, "in_equilibrium_with": ["the phases into which the crystal would decompose, in its place", "elemental Sb"]}, "opposite_growth": {"chemical_potentials_from_elements_at_0_K_eV": {"Sb": -0.4}, "in_equilibrium_with": ["the phases into which the crystal would decompose, in its place", "elemental In", "solid InSb from the Materials Project"], "adds_to_formation_energy_eV": 0.4}, "unpaired_electrons": {"+1": 0, "0": 1, "-1": 0}, "capture_of_a_carrier": {"charge_before": 0, "captures": "electron", "zero_phonon_line_eV": 0.6, "relaxation_energy_eV": 0.12, "mean_phonon_energy_meV": 23, "huang_rhys_factor": 5.1, "classical_barrier_to_nonradiative_capture_eV": 0.48, "emission_peak_if_radiative_eV": 0.48, "emission_width_at_300_K_eV": 0.19}}, "ground_state": {"method": "r²SCAN+rVV10", "program": "our DFT code", "energy_above_hull_meV_per_atom": 15, "magnetic_order": "none"}, "notes_on_the_results": {"notes": ["Aligned by the mean electrostatic potential, HSE06's valence-band top lies 0.16 eV below r²SCAN+rVV10's, and its conduction-band bottom 0.07 eV above r²SCAN+rVV10's, whose gap is 0.93 eV with the supercell's settings. These values leave out spin–orbit coupling, which narrows the ground state's gap by 0.22 eV. Unless it is said below, a deep level stays put while those edges move, so its depth changes by that edge's shift.", "At a charge of −1, it has 2 Al at 2.58 to 2.72 Å, 1 Sb at 2.87 Å and 1 In at 2.91 Å, and one Sb atom has moved 1.5 Å away from it. At a charge of 0, with one unpaired electron and 60% of the atoms' spin on two Sb, it has 2 Al at 2.61 to 2.77 Å, 1 Sb at 2.80 Å and 1 In at 2.95 Å, and one Sb atom has moved 1.6 Å away from it. At a charge of +1, it has 1 Al at 2.55 Å and 2 Sb at 2.77 to 2.93 Å, and one Al atom has moved 1.0 Å away from it.", "These energies put the crystal 14 meV per atom above its competing phases of other formulas, which is within the functional's error, so it is taken as level with them, which narrows the chemical potentials' range or fixes them.", "At a charge of 0 the defect can capture an electron from the conduction-band bottom, which frees 0.60 eV. The atoms then move, by 3.4 amu^½ Å in mass-weighted distance, and give 0.12 eV to phonons, so the emission peaks at 0.48 eV. By the forces that set off that motion, the phonons' mean energy is 23 meV, and so the Huang–Rhys factor is 5.1. That makes the band 0.12 eV wide at half its height in the cold, and 0.19 eV at 300 K. The two states' parabolas cross 0.48 eV up, which is the classical barrier to capture without light. Any error in HSE06's gap passes into these energies. Stiff modes rule the phonons' mean energy, so the Huang–Rhys factor is a lower bound. In our tests in GaN, this method's emission peaks were 0.15 to 0.9 eV too low.", "With the Fermi level at the valence-band top, the formation energy is 7.00 eV at a charge of −3. By these runs that charge is never stable, and in a larger cell the defect may not keep it.", "At a charge of −2, where it isn't stable, the last carriers may be the band's own, which only so small a cell holds near the defect. The charge 0 is stable by only 0.12 eV, which is within this method's error, so it may not be stable at all. Each charge's spin was chosen at a k-point that splits degenerate levels, and in PBEsol unless another came close there, so a higher one may be the true one. Only its likeliest places were calculated, so a lower one may have been missed. Only the nearest neighbours are listed, so longer bonds may be left out.", "The remaining notes are on the crystal's structure and ground state.", "The crystal lies 15 meV per atom above another structure of this formula, one from Alexandria in space group I-42d."]}, "run_times": {"this_property": ["Our DFT code, r²SCAN single point, 2 runs (4 atoms): 4 s (108 k-points) and 7 s (338 k-points) on 4 vCPUs (AMD EPYC).", "Our DFT code, r²SCAN single point with band energies, 3 runs (4 atoms, 196 k-points): from 6 s (bands at 3 k-points) to 10 s (bands at 98 k-points) on 4 vCPUs (AMD EPYC), summing to 25 s.", "Our DFT code, HSE06 single point (4 atoms, 108 k-points): 15 s on 16 vCPUs (AMD EPYC).", "Our DFT code, r²SCAN DFPT Γ-point phonons, permittivity and Born charges with their ground state (4 atoms, 196 k-points, 9×9×9 k-mesh for the density and further k-points of its own for the field's response): 57 s on 16 vCPUs (AMD EPYC).", "pydefect, finite-size charge corrections, 27 runs: 2 to 3 s each on 4 vCPUs, summing to 57 s.", "Its runs, timed or not, include those on the perfect crystal, and any on an element, but not those behind its hull of competing phases."]}}